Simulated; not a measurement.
{"material": "HfO2 with Al on 6.25% of the cation sites and compensating vacancies on 1.56% of the O sites, as a (111) film at +2% biaxial strain", "series": ["Fluorite oxides with 2 Al on cation sites and 1 anion vacancy, in a cell of 32 formula units, as a (111) film at +2% strain: the host changes", "HfO2 with 2 Al on cation sites and 1 anion vacancy, in a cell of 32 formula units, as a (111) film: the strain changes", "HfO2 with 2 X on cation sites and 1 anion vacancy, in a cell of 32 formula units, as a (111) film at +2% strain: the element X changes", "HfO2 with 2n Al on cation sites and n anion vacancies, in a cell of 32 formula units, as a (111) film at +2% strain: the number n changes"], "method": "Plane-wave PAW DFT in our DFT code, with static nuclei, in a neutral periodic cell of 32 formula units, Hf30Al2O63. Structures were searched with the learned potential PET-MAD, which also proposed the steps, and relaxed on r²SCAN+rVV10's forces at the k-point (¼, ¼, ¼). Values in r²SCAN, PBEsol and LDA are each relaxed again in that functional, on its own lattice, and HSE06's are single points on the r²SCAN+rVV10 structures. Energies, gaps and charges are taken on four k-points that include Γ, after a search for lower electronic states, which also tries spin in the main method, and in the others if the gap is narrow. A gap is between the last filled and the first empty level there, a defect's included. The smooth cutoff is centred at 570 eV, or 510 eV in HSE06. The film is a bulk cell with no surfaces, whose plane is held at this strain from the same composition's stress-free polar phase (positive is tensile). It can stretch and shear out of that plane. The polar phase's long axis is a, its polar and spacer layers alternate along b, and its polar axis is c. Space groups are those of the pure oxides. Each phase was tested for a plateau by relaxing its atoms further, towards 0.001 eV/Å, and then its cell if they moved, and any fall of over 0.5 meV per formula unit was kept. The cations are in one fixed quasi-random arrangement. Coordinations are Hoppe's effective ones, with their weighted bond lengths. PET-MAD tried each compensating vacancy or guest anion on each site in turn, separately in each stress-free phase. The search for the tetragonal phase leans against forms in which Hf and Zr lose their eighth bond, and of two searches for a sevenfold phase, one that keeps it whole is preferred to one that half collapses. Each rival phase is clamped to the same plane, in the lowest of the orientations that fit it best. The polar phase has the film's named orientation, and is listed again in its own lowest one, which is the fair match for its rivals. Lattices are in the first one's axes. The orientations that are tried follow the pure phase's shape and symmetry, so with dopants or vacancies an untried one can lie lower. The other methods keep the main one's orientations, which needn't be their lowest, as the functionals differ in how far they favour a denser one. A phase that wasn't found may last in an orientation that fits less well. Two cells' levels are lined up by the mean electrostatic potential at their O atoms. There is no vibrational, surface or interface energy.", "known_errors": ["The checks against measurements give mean differences, for r²SCAN+rVV10 unless another method is named. Our marks were set beforehand. A value's is in brackets, and changes between compositions or stresses have to be within 50% of their size, with 80% going the right way.", "The polar phase's lattice constants, against measured ones of HfO2 with Ce, Y or Zr and of ZrO2: 0.6% off on 16 values (mark 1%). This met our marks.", "The HSE06 gap, against a film of Hf0.5Zr0.5O2: 6% too high on 1 value (mark 10%). This met our marks.", "The tetragonal phase's energy over the monoclinic's at 0 K, against the heats of that change in hot HfO2 and ZrO2: 28% too high on 2 values (mark 30%); the change is 98% off. This missed our marks.", "Whether the dopants with which one lab found a high remanent polarisation (Y, La, Sr, Ba, Nd, Sm and Er) favour polar over monoclinic HfO2, at 6.25%, more than those with a low one (Al, Ga, In, Mg, Co and Ni): 42 of 42 pairs go the right way. This met our marks. The order within either group wasn't tested.", "Which way HfO2's phases move with more Y, Sr, Ba, Mg or Ce, against experiment: 5 of 6 go the right way. This met our marks. The wrong one is Mg's.", "Other dopants weren't checked, nor the effects of vacancies or strain.", "VASP's r²SCAN+rVV10 differs by 6% on 23 energies (of 36 meV per formula unit on average).", "In undoped crystals, on 33 energies (of 47 meV per formula unit on average), the differences from the RPA are 6% for r²SCAN+rVV10, 33% for r²SCAN, 13% for PBEsol, 35% for LDA and 50% for HSE06.", "A doped cell's stress-free phases are searched twice, the second time harder. So a lower form may remain.", "Another quasi-random arrangement of the dopants changed 84 energies between phases by 24% on average, and 28 meV per formula unit at most."], "doubts": ["Some of these results are doubtful; see the notes after them."], "lowest_of_these": {"r²SCAN+rVV10": "polar or best-oriented polar (within 2 meV)"}, "phases": {"polar orthorhombic (Pca2₁)": {"search": "PET-MAD relaxed 17 starts, of which 17 kept this phase, and r²SCAN+rVV10 refined 1.", "r²SCAN+rVV10": {"a_b_c_A": [5.256, 5.051, 5.043], "angles_deg": [91.6, 91.8, 91.3], "volume_per_cation_site_A3": 33.43, "by_element": {"Al": {"coordination": 5.1, "bond_A": 1.912, "bader_charge_e": 2.6}, "Hf": {"coordination": 6.5, "bond_A": 2.125, "bader_charge_e": 2.73}, "O": {"coordination": 3.3, "bond_A": 2.111, "bader_charge_e": -1.38}}, "mean_anion_shifts_from_fluorite_A": {"tetragonal_along_a": 0.371, "polar_along_c": 0.206, "antipolar_along_c": 0.26}, "mean_stress_in_the_plane_GPa": 3.5, "rms_shift_from_the_pure_phase_A": 0.23}, "gap_eV": {"r²SCAN+rVV10": 4.22}, "lowest_sites_found": [{"what": "anion vacancy", "bonded_sites": ["Al", "Hf", "Hf"], "nearest_dopant_A": 2.2}]}, "monoclinic (P2₁/c)": {"search": "PET-MAD relaxed 23 starts, of which 21 kept this phase, and r²SCAN+rVV10 refined 4.", "r²SCAN+rVV10": {"a_b_c_A": [5.095, 5.257, 4.929], "angles_deg": [90.5, 95.1, 90.8], "volume_per_cation_site_A3": 32.87, "by_element": {"Al": {"coordination": 5.4, "bond_A": 1.947, "bader_charge_e": 2.59}, "Hf": {"coordination": 6.6, "bond_A": 2.117, "bader_charge_e": 2.72}, "O": {"coordination": 3.3, "bond_A": 2.104, "bader_charge_e": -1.38}}, "mean_stress_in_the_plane_GPa": -2.8}, "r²SCAN": {"a_b_c_A": [5.119, 5.265, 4.944], "angles_deg": [90.5, 95.0, 90.9]}, "PBEsol": {"a_b_c_A": [5.093, 5.261, 4.924], "angles_deg": [90.4, 95.1, 90.8]}, "LDA": {"a_b_c_A": [5.039, 5.223, 4.88], "angles_deg": [90.4, 95.2, 90.7]}, "gap_eV": {"r²SCAN+rVV10": 4.4, "r²SCAN": 4.5, "PBEsol": 3.91, "LDA": 3.86}, "lowest_sites_found": [{"what": "anion vacancy", "bonded_sites": ["Al", "Hf", "Hf"], "nearest_dopant_A": 2.1}]}, "antipolar orthorhombic (Pbca)": {"search": "PET-MAD relaxed 22 starts, of which 22 kept this phase, and r²SCAN+rVV10 refined 4.", "r²SCAN+rVV10": {"a_b_c_A": [5.244, 5.032, 5.053], "angles_deg": [91.7, 91.8, 91.7], "volume_per_cation_site_A3": 33.29, "by_element": {"Al": {"coordination": 5.1, "bond_A": 1.931, "bader_charge_e": 2.59}, "Hf": {"coordination": 6.6, "bond_A": 2.138, "bader_charge_e": 2.73}, "O": {"coordination": 3.3, "bond_A": 2.122, "bader_charge_e": -1.38}}, "mean_stress_in_the_plane_GPa": 7.4}, "r²SCAN": {"a_b_c_A": [5.259, 5.046, 5.067], "angles_deg": [91.7, 91.9, 91.7]}, "PBEsol": {"a_b_c_A": [5.241, 5.033, 5.051], "angles_deg": [91.7, 91.8, 91.7]}, "LDA": {"a_b_c_A": [5.189, 4.993, 5.008], "angles_deg": [91.7, 91.8, 91.7]}, "gap_eV": {"r²SCAN+rVV10": 4.41, "r²SCAN": 4.47, "PBEsol": 3.94, "LDA": 3.91}, "lowest_sites_found": [{"what": "anion vacancy", "bonded_sites": ["Al", "Hf", "Hf", "Hf"], "nearest_dopant_A": 2.2}]}, "tetragonal (P4₂/nmc)": {"search": "PET-MAD relaxed 19 starts, of which 19 kept this phase, and r²SCAN+rVV10 refined 4.", "r²SCAN+rVV10": {"a_b_c_A": [5.229, 5.064, 5.072], "angles_deg": [91.1, 91.8, 91.5], "volume_per_cation_site_A3": 33.54, "by_element": {"Al": {"coordination": 4.4, "bond_A": 1.833, "bader_charge_e": 2.58}, "Hf": {"coordination": 6.3, "bond_A": 2.126, "bader_charge_e": 2.73}, "O": {"coordination": 3.1, "bond_A": 2.103, "bader_charge_e": -1.38}}, "mean_stress_in_the_plane_GPa": 4.3, "rms_shift_from_the_pure_phase_A": 0.32, "share_of_Hf_and_Zr_with_eight_bonds_of_those_that_vacancies_allow": 0.38}, "r²SCAN": {"a_b_c_A": [5.251, 5.077, 5.084], "angles_deg": [91.1, 91.8, 91.5]}, "PBEsol": {"a_b_c_A": [5.225, 5.065, 5.07], "angles_deg": [91.1, 91.8, 91.5]}, "LDA": {"a_b_c_A": [5.17, 5.022, 5.031], "angles_deg": [91.1, 91.8, 91.6]}, "gap_eV": {"r²SCAN+rVV10": 4.74, "r²SCAN": 4.78, "PBEsol": 4.2, "LDA": 4.17}, "lowest_sites_found": [{"what": "anion vacancy", "bonded_sites": ["Al", "Hf", "Hf", "Hf"], "nearest_dopant_A": 2.0}]}, "non-polar orthorhombic (Pbcn)": {"search": "PET-MAD relaxed 20 starts, of which 18 kept this phase, and r²SCAN+rVV10 refined 2.", "r²SCAN+rVV10": {"a_b_c_A": [5.52, 5.145, 4.979], "angles_deg": [91.2, 89.4, 87.4], "volume_per_cation_site_A3": 35.3, "by_element": {"Al": {"coordination": 5.4, "bond_A": 1.908, "bader_charge_e": 2.59}, "Hf": {"coordination": 5.8, "bond_A": 2.086, "bader_charge_e": 2.73}, "O": {"coordination": 2.9, "bond_A": 2.073, "bader_charge_e": -1.38}}, "mean_stress_in_the_plane_GPa": 2.1}, "r²SCAN": {"a_b_c_A": [5.551, 5.164, 4.987], "angles_deg": [91.2, 89.4, 87.2]}, "PBEsol": {"a_b_c_A": [5.522, 5.144, 4.98], "angles_deg": [91.2, 89.4, 87.4]}, "gap_eV": {"r²SCAN+rVV10": 4.46, "r²SCAN": 4.51, "PBEsol": 4.11}, "lowest_sites_found": [{"what": "anion vacancy", "bonded_sites": ["Al", "Hf", "Hf"], "nearest_dopant_A": 2.0}]}, "best-oriented polar": {"search": "PET-MAD relaxed 22 starts, of which 21 kept this phase, and r²SCAN+rVV10 refined 3.", "r²SCAN+rVV10": {"a_b_c_A": [5.256, 5.051, 5.043], "angles_deg": [91.6, 91.8, 91.3], "volume_per_cation_site_A3": 33.43, "by_element": {"Al": {"coordination": 5.1, "bond_A": 1.912, "bader_charge_e": 2.6}, "Hf": {"coordination": 6.5, "bond_A": 2.125, "bader_charge_e": 2.73}, "O": {"coordination": 3.3, "bond_A": 2.111, "bader_charge_e": -1.38}}, "mean_stress_in_the_plane_GPa": 3.5}, "gap_eV": {"r²SCAN+rVV10": 4.22}}}, "r²SCAN+rVV10_structure_of_the_polar_phase": {"cell_A": [[10.511, -0.097, -0.183], [-0.144, 10.099, -0.183], [-0.144, -0.097, 10.084]], "fractional_positions": {"Al": "0.0027 0.0121 0.0080; 0.2214 0.4843 0.2651", "Hf": "0.0116 0.0142 0.5030; 0.9837 0.2373 0.2448; 0.9881 0.2444 0.7643; 0.0340 0.5094 0.0090; 0.0110 0.5086 0.4921; 0.9938 0.7679 0.2633; 0.9835 0.7454 0.7497; 0.2278 0.0080 0.2408; 0.2389 0.0124 0.7369; 0.2620 0.2423 0.0054; 0.2643 0.2438 0.4962; 0.2294 0.5064 0.7416; 0.2887 0.7163 0.0138; 0.2566 0.7315 0.4860; 0.5124 0.0087 0.9930; 0.5134 0.0135 0.4998; 0.4791 0.2433 0.2486; 0.4838 0.2512 0.7557; 0.5340 0.5091 0.9955; 0.5080 0.5090 0.4920; 0.4887 0.7594 0.2676; 0.4792 0.7408 0.7446; 0.7295 0.0097 0.2420; 0.7326 0.0029 0.7518; 0.7631 0.2412 0.9937; 0.7664 0.2399 0.5030; 0.7354 0.4911 0.2590; 0.7344 0.5114 0.7417; 0.7830 0.7452 0.9988; 0.7598 0.7393 0.4932", "O": "0.1293 0.1456 0.1251; 0.1122 0.1384 0.3753; 0.1395 0.1459 0.6273; 0.1070 0.0960 0.8821; 0.0664 0.4040 0.1838; 0.1808 0.4068 0.4272; 0.0627 0.4067 0.6685; 0.1740 0.3867 0.9037; 0.1961 0.5868 0.1195; 0.1103 0.6325 0.3618; 0.1298 0.6429 0.6200; 0.1275 0.6541 0.8797; 0.0756 0.9027 0.1376; 0.1568 0.8892 0.3965; 0.0712 0.9058 0.6697; 0.3809 0.1040 0.1225; 0.3603 0.1003 0.3751; 0.3852 0.1087 0.6257; 0.3566 0.1099 0.8750; 0.3127 0.3444 0.1850; 0.4310 0.3341 0.4288; 0.3182 0.3440 0.6749; 0.4325 0.3392 0.9347; 0.4419 0.6416 0.1089; 0.3559 0.5974 0.3581; 0.3776 0.6064 0.6148; 0.3739 0.5930 0.8697; 0.3181 0.8426 0.1778; 0.4158 0.8430 0.4336; 0.3104 0.8409 0.6679; 0.4072 0.8516 0.9108; 0.6328 0.1438 0.1208; 0.6126 0.1410 0.3721; 0.6382 0.1392 0.6238; 0.6073 0.1380 0.8709; 0.5665 0.4038 0.1764; 0.6777 0.4059 0.4352; 0.5631 0.4113 0.6731; 0.6828 0.4013 0.9105; 0.6881 0.6108 0.1094; 0.6111 0.6347 0.3653; 0.6287 0.6446 0.6171; 0.6199 0.6491 0.8687; 0.5665 0.9048 0.1626; 0.6610 0.8951 0.4095; 0.5628 0.9058 0.6723; 0.6795 0.9073 0.9269; 0.8855 0.0984 0.1138; 0.8616 0.1036 0.3726; 0.8894 0.1100 0.6243; 0.8551 0.1193 0.8670; 0.8189 0.3366 0.1735; 0.9240 0.3419 0.4197; 0.8207 0.3422 0.6798; 0.9349 0.3430 0.9361; 0.9383 0.6429 0.1125; 0.8640 0.6121 0.3661; 0.8798 0.6068 0.6166; 0.8717 0.6100 0.8695; 0.8209 0.8464 0.1813; 0.9176 0.8494 0.4327; 0.8150 0.8404 0.6732; 0.9391 0.8635 0.9160"}}, "notes_on_the_results": {"doubts": ["In r²SCAN, the polar phase distorted past our own limits for counting it as that phase, or changed its variant. It ended 0.23 Å rms from the pure polar phase, with 3 atoms over 0.7 Å from its sites, and 23% of the way to the monoclinic phase.", "In PBEsol, the polar phase distorted past our own limits for counting it as that phase, or changed its variant. It ended 0.24 Å rms from the pure polar phase, with 4 atoms over 0.7 Å from its sites, and 22% of the way to the monoclinic phase.", "In LDA, the polar phase distorted past our own limits for counting it as that phase, or changed its variant. It ended 0.24 Å rms from the pure polar phase, with 4 atoms over 0.7 Å from its sites, and 21% of the way to the monoclinic phase.", "The cell that is listed as tetragonal is so only on average. It has distorted with the cell's own period, and only 38% of the Hf and Zr that could have eight bonds keep them. An undistorted tetragonal phase would lie higher.", "In LDA, the Pbcn phase relaxed to a structure nearer to the polar phase. It ended 0.15 Å rms from the pure polar phase, with 0 atoms over 0.7 Å from its sites, and 12% of the way to the Pbcn phase.", "In r²SCAN, the best-oriented polar phase distorted past our own limits for counting it as that phase. It ended 0.23 Å rms from the pure polar phase, with 3 atoms over 0.7 Å from its sites, and 23% of the way to the monoclinic phase.", "In PBEsol, the best-oriented polar phase distorted past our own limits for counting it as that phase. It ended 0.24 Å rms from the pure polar phase, with 4 atoms over 0.7 Å from its sites, and 22% of the way to the monoclinic phase.", "In LDA, the best-oriented polar phase distorted past our own limits for counting it as that phase. It ended 0.24 Å rms from the pure polar phase, with 4 atoms over 0.7 Å from its sites, and 21% of the way to the monoclinic phase."]}, "run_times": ["one phase's search with PET-MAD, and its r²SCAN+rVV10 relaxations in our DFT code, 10 runs (95 atoms): 638 to 3,244 s each on 4 vCPUs (AMD EPYC).", "tighter r²SCAN+rVV10 relaxations of the phases in our DFT code, 7 runs (95 atoms): 110 to 166 s each on 8 vCPUs (AMD EPYC, AMD EPYC 9755, Intel Xeon).", "one phase's r²SCAN+rVV10 relaxations in our DFT code as a clamped film, with starts and steps from PET-MAD, 6 runs (95 atoms): 226 to 510 s each on 8 vCPUs (AMD EPYC, Intel Xeon).", "r²SCAN+rVV10 single points in our DFT code, with a search for lower electronic states and Bader charges (95 atoms): 1,858 s on 8 vCPUs (AMD EPYC).", "the phases, bands and saddle relaxed again in r²SCAN, in our DFT code, with steps from PET-MAD (95 atoms): 466 s on 8 vCPUs (Intel Xeon).", "tighter r²SCAN relaxations of the phases in our DFT code (95 atoms): 539 s on 8 vCPUs (Intel Xeon).", "r²SCAN single points in our DFT code, with a search for lower electronic states (95 atoms): 469 s on 8 vCPUs (AMD EPYC).", "the phases, bands and saddle relaxed again in PBEsol, in our DFT code, with steps from PET-MAD (95 atoms): 420 s on 8 vCPUs (Intel Xeon).", "tighter PBEsol relaxations of the phases in our DFT code (95 atoms): 325 s on 8 vCPUs (Intel Xeon).", "PBEsol single points in our DFT code, with a search for lower electronic states (95 atoms): 122 s on 8 vCPUs (Intel Xeon).", "the phases, bands and saddle relaxed again in LDA, in our DFT code, with steps from PET-MAD (95 atoms): 458 s on 8 vCPUs (Intel Xeon).", "tighter LDA relaxations of the phases in our DFT code (95 atoms): 162 s on 8 vCPUs (Intel Xeon).", "LDA single points in our DFT code, with a search for lower electronic states (95 atoms): 121 s on 8 vCPUs (Intel Xeon).", "HSE06 single points in our DFT code, with a search for lower electronic states (95 atoms): 3,201 s on 16 vCPUs (AMD EPYC).", "r²SCAN+rVV10 single points in our DFT code, with a search for lower electronic states (95 atoms): 190 s on 8 vCPUs (AMD EPYC).", "HSE06 single points in our DFT code, with a search for lower electronic states, 3 runs (95 atoms): 14 to 97 s each on one H100."]}